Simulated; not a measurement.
{"formula": "K3PaPu3Se8", "space_group": "R-3m", "property": "refractive index and optical absorption", "method": {"name": "r²SCAN+rVV10 by independent particles, moved to HSE06's gap, without excitons, local fields, phonons or spin–orbit coupling", "program": "dft", "known_error": "We have no test on magnets, and in our tests on 54 other crystals with direct gaps over 1.2 eV, it missed the refractive index measured below the gap by 3% on average."}, "notes": ["Spin–orbit coupling, which is left out, splits a partly filled f shell, and may change the gap and this spectrum markedly.", "The onsets share the error of HSE06's gap. We have no test on such magnets, and in our tests on four magnetic dioxides of actinides HSE06 missed the measured gap by 0.3 eV on average.", "The remaining notes are on the crystal's structure and ground state.", "Few compounds of Pa have been made, so a missing competing phase is likelier than usual.", "A partly filled 5f shell has several states in r²SCAN, and a calculation can end in one that is up to 0.1 eV per atom above the lowest, with another gap and another ranking of the magnetic orders.", "The ground state's moments on protactinium and plutonium are the spins alone, without the orbital moments that spin–orbit coupling brings. The real moments on protactinium and plutonium, and their order, may be quite different, or they may vanish.", "r²SCAN puts the filled 5f levels of protactinium and plutonium too high and the empty ones too low, so the real gap may be much wider than r²SCAN's.", "r²SCAN+rVV10 can choose the wrong magnetic order, or give one to a crystal that really has none."], "caution": "Some of these results are doubtful; see the notes after them.", "values": {"refractive_index_at_long_wavelengths": 2.29, "electronic_permittivity": 5.23, "refractive_index_at_589_nm": 2.56, "refractive_index_at_589_nm_by_polarisation": {"across c": 2.76, "along c": 2.16}, "birefringence_at_long_wavelengths": 0.327, "birefringence_at_589_nm": 0.604, "abbe_number": null, "onset_of_direct_absorption_at_1_per_μm_eV": 1.87, "onset_above_band_gap_eV": 0.0, "onset_of_direct_absorption_at_10_per_μm_eV": 2.08, "direct_absorption_at_589_nm_per_μm": 13, "efficiency_of_an_ideal_solar_cell_0.5_μm_thick_by_direct_absorption_percent": 21.0}, "structure": {"cell": {"a": 8.524, "c": 22.771}, "sites": [["K", "9d", 0.5, 0, 0.5], ["Pa", "3a", 0, 0, 0], ["Pu", "9e", 0.5, 0, 0], ["Se", "6c", 0, 0, 0.2639], ["Se", "18h", 0.1627, 0.8373, 0.0685]], "relaxed_in": "r²SCAN+rVV10", "starting_structure": "a calculated one from the Alexandria database"}, "ground_state": {"method": "r²SCAN+rVV10", "program": "dft", "energy_above_hull_meV_per_atom": 11, "magnetic_order": "ferromagnetic", "kind_of_order_is_decided_in_this_method": false}, "notes_on_the_results": {"notes": ["Every transition is moved up by 1.62 eV, which makes the least direct gap 1.87 eV, as in HSE06. That is also its band gap.", "The transition across r²SCAN+rVV10's least direct gap, at Γ, is forbidden or nearly so: its Kane energy 2|p|²/m is under 0.01 eV. The first transition at that point whose mean Kane energy is 1 eV or more lies 2.55 eV higher.", "Some polarisation reaches 1 per μm at 1.87 eV, and at 2.18 eV all of them do, a spread of 0.31 eV. By axis, it is first reached at 1.87 eV across c and 2.18 eV along c.", "Up to 9 eV, the mean ε₂, smoothed by 0.1 eV, has 5 peaks, of which the lowest in energy and the most prominent are 2.0 at 2.1 eV, 2.4 at 3.1 eV, 5.9 at 5.4 eV and 6.0 at 6.5 eV.", "Light of 589 nm lies above the direct gap, so the index there is the real part of a complex one, which we haven't tested and which can change fast with the wavelength. The mean index doesn't rise from 656 nm to 486, where it is 2.83 and 2.52, so it has no Abbe number.", "Sunlight (AM1.5G) offers 17.7 mA/cm² above the band gap of 1.87 eV, of which a film 500 nm thick on a mirror, with no reflection at its front, absorbs 14.6. With only the radiative loss of a perfect absorber with that gap, a film's efficiency would be 21.0%. That is as uncertain as the absorption near the edge.", "The shift exceeds the gap that it corrects, so the strength of the absorption near the edge is uncertain. Where that absorption is strong, the index is uncertain too, even at long wavelengths. In a magnet one shift for all transitions is crude, and those within an ion's own shell, which colour many such crystals, are missing. With Pa and Pu, spin–orbit coupling could lower the edge by anything from almost nothing to about 1.2 eV, and no value from this spectrum is corrected for that. If p, d or f levels of Pa and Pu form a band edge, spin–orbit coupling mixes them, which can brighten a weak or forbidden transition, though not one that parity forbids, and can shrink the spread between polarisations. r²SCAN+rVV10 misplaces the f levels of Pa and Pu, so the transitions from or to them are unreliable.", "The remaining notes are on the crystal's structure and ground state.", "The magnetic order is undecided, since the lowest states are too close to rank with confidence."]}, "run_times": {"this_property": ["HSE06 single point with band energies, 2 runs (15 atoms, 16 k-points, bands at 3 k-points, spin-polarised): 8.2 to 9.8 min each on 16 vCPUs (Intel Xeon).", "PBEsol+U single point, 6 runs (15 atoms, 9 k-points, spin-polarised): 25 s to 6.7 min each on 4 vCPUs (Intel Xeon), summing to 25 min.", "PBEsol+U search for the lowest filling of the orbitals (15 atoms, 9 k-points, spin-polarised, light settings): 3.4 min on 4 vCPUs (Intel Xeon).", "r²SCAN+rVV10 single point with independent-particle optics, 2 runs (15 atoms, 98 k-points, spin-polarised): 4.1 min (1 k-point for the optics, 68 empty bands) and 18 min (131 empty bands, k·p interpolation between the k-points) on 16 vCPUs (Intel Xeon).", "Together these used 13 vCPU-hours."]}}